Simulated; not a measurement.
{"formula": "PbZrO3", "space_group": "R-3c", "property": "a calculation that gave no result", "of": {"calculation": "band gap's change with temperature"}, "method": {"name": "the non-adiabatic theory of Allen, Heine and Cardona, with r²SCAN's electrons and harmonic phonons from displaced atoms in a supercell", "program": "VASP 6.6.1, and our DFT code for the ground state and the response to a field"}, "notes": ["The remaining notes are on the crystal's structure and ground state.", "The gap in r²SCAN is typically 20 to 30% too narrow, by our tests.", "With spin–orbit coupling a gap in r²SCAN is usually too narrow, so it needn't be nearer the real one than the gap without."], "caution": "The crystal's structure or ground state is in some doubt; see the notes after the results.", "structure": {"cell": {"a": 5.864, "c": 14.259}, "sites": [["Pb", "6a", 0, 0, 0.25], ["Zr", "6b", 0, 0, 0], ["O", "18e", 0.4346, 0, 0.25]], "relaxed_in": "r²SCAN", "starting_structure": "a calculated one from the Open Quantum Materials Database"}, "ground_state": {"method": "r²SCAN", "program": "our DFT code", "energy_above_hull_meV_per_atom": 50, "magnetic_order": "none"}, "notes_on_the_results": {"notes": ["In r²SCAN it has an imaginary phonon, of 8i meV, away from Γ, so there are no harmonic vibrations to average over. So soft a mode depends on the functional and the meshes, and needn't mean that the crystal distorts. That phonon's wave vector is (0.5, 0, 0.5), in the reciprocal axes of the cell that is given.", "The remaining notes are on the crystal's structure and ground state.", "Another structure of this formula, a measured one (COD 2003071) in space group Pbam, lies 16 meV per atom below the crystal."]}, "run_times": {"this_calculation": ["Our DFT code, r²SCAN single point (10 atoms, 4×4×4 k-mesh): 6 s on 4 vCPUs (AMD EPYC).", "Our DFT code, r²SCAN DFPT permittivity and Born charges with their ground state (10 atoms, 4×4×4 k-mesh, further k-points of its own for the field's response): 19 s on 4 vCPUs (AMD EPYC).", "The learned potential PET-OMAD, relaxation, and quasi-harmonic phonons in supercells (10-atom unit cell): 65 s on 4 vCPUs (AMD EPYC).", "The learned potential PET-MAD, relaxation, and quasi-harmonic phonons in supercells (10-atom unit cell): 88 s on 4 vCPUs (AMD EPYC)."]}}